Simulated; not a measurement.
{"formula": "Mg2GeSe4", "space_group": "Pnma", "property": "relaxed structure and ground state", "method": {"name": "r²SCAN", "program": "ABINIT 10.8.3", "in_general": "The crystal is relaxed with density functional theory in ABINIT, a plane-wave PAW code, using r²SCAN, a meta-GGA functional, with spin. DFT starts from a learned potential's guess (PET-MAD or PET-OMat) where that lies near the starting structure, and from the starting structure too where the guess goes far. A few collinear magnetic orders are tried wherever a moment survives, and the relaxation keeps the starting symmetry unless such an order lowers it. All this is at 0 K, for perfectly ordered crystals, without zero-point energy, spin–orbit coupling, a Hubbard U or long-range dispersion forces. ABINIT's PAW files are the JTH set, which was made with PBE."}, "values": {"volume_Å3_per_atom": 24.06, "density_g_per_cm3": 4.31, "formation_energy_eV_per_atom": -0.99, "band_gap_eV": 1.83, "least_direct_gap_eV": 1.98, "magnetic_order": "none"}, "structure": {"cell": {"a": 13.511, "b": 7.858, "c": 6.344}, "sites": [["Mg", "4a", 0, 0, 0], ["Mg", "4c", 0.2311, 0.25, 0.4964], ["Ge", "4c", 0.4117, 0.25, 0.9109], ["Se", "4c", 0.071, 0.25, 0.7482], ["Se", "4c", 0.4072, 0.25, 0.2791], ["Se", "8d", 0.1681, 0.5158, 0.2452]], "relaxed_in": "r²SCAN", "starting_structure": "a calculated one from the Materials Project", "before_relaxation": {"space_group": "Pnma", "cell": {"a": 13.5, "b": 7.854, "c": 6.338}, "sites": [["Mg", "4a", 0, 0, 0], ["Mg", "4c", 0.2308, 0.25, 0.4973], ["Ge", "4c", 0.4114, 0.25, 0.9104], ["Se", "4c", 0.0708, 0.25, 0.7481], ["Se", "4c", 0.4071, 0.25, 0.2784], ["Se", "8d", 0.1681, 0.5156, 0.245]]}}, "notes_on_the_results": {"notes": ["Relaxed Mg₂GeSe₄: space group Pnma, 28 atoms in the primitive cell, 24.06 Å³ per atom, 4.31 g/cm³", "Neighbours: Mg1 has 6 Se (2 at 2.71, 2 at 2.72 and 2 at 2.76 Å) [MgSe₆ octahedron, angles 83 to 97°]. Mg2 has 6 Se at 2.69 to 2.78 Å [MgSe₆ octahedron, angles 82 to 98°]. Ge has 4 Se (1 at 2.34 and 3 at 2.38 Å) [GeSe₄ tetrahedron, angles 101 to 117°]. Se1 has 1 Ge at 2.38 Å and 3 Mg (1 at 2.69 and 2 at 2.71 Å). Se2 has 1 Ge at 2.34 Å and 3 Mg (2 at 2.72 and 1 at 2.75 Å). Se3 has 1 Ge at 2.38 Å and 3 Mg (2 at 2.76 and 1 at 2.78 Å). The shortest Mg–Ge distance is 3.48 Å and Mg–Mg 3.93 Å.", "Formation energy: −0.990 eV per atom, from hcp Mg (space group P6_3/mmc), Ge (space group Fd-3m) and trigonal Se (space group P3_121).", "Magnetism: no moments survive from a start with parallel spins.", "Band gap (r²SCAN): 1.83 eV, indirect, from Γ to a point near k = (0, 0, 0.33). The least direct gap is 1.98 eV, at a point near k = (0, 0, 0.3). Here k is in the reciprocal axes of the conventional cell."]}, "run_times": {"this_calculation": ["The learned potential PET-MAD, first guess at the structure, which DFT may not use (28 atoms): 11 s on 4 vCPUs (Intel Xeon).", "ABINIT, r²SCAN single point, 2 runs (28 atoms): 8.6 min (36 k-points) and 8.8 min (8 k-points, spin-polarised, light settings) on 16 vCPUs (AMD EPYC).", "The learned potential PET-OMat, finite-difference Hessian to precondition DFT's relaxation (28 atoms): 13 s on 4 vCPUs (Intel Xeon).", "ABINIT, r²SCAN relaxation (28 atoms, 8 k-points, 3 steps): 16 min on 16 vCPUs (AMD EPYC).", "ABINIT, r²SCAN single point with band energies (28 atoms, 18 k-points, bands at 60 k-points): 13 min on 16 vCPUs (AMD EPYC).", "Together these used 12 vCPU-hours."]}}